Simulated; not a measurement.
{"formula": "Zn2GeSe4", "space_group": "I-4", "property": "refractive index and optical absorption", "method": {"name": "r²SCAN by independent particles, moved to HSE06's gap, without excitons, local fields, phonons or spin–orbit coupling", "program": "dft", "known_error": "In our tests on 54 crystals with direct gaps over 1.2 eV, it missed the refractive index measured below the gap by 3% on average, while Abbe numbers were about a quarter too high, and absorption near the edge was often only half the measured."}, "notes": ["The onsets share the error of HSE06's gap. In our tests on 150 semiconductors to which it gave 1 to 4 eV, HSE06 missed the measured gap by 0.3 eV on average, and was up to about 1 eV too narrow in ionic ones.", "The remaining notes are on the crystal's structure and ground state.", "The gap in r²SCAN is typically 20 to 30% too narrow, by our tests."], "caution": "Some of these results are doubtful; see the notes after them.", "values": {"refractive_index_at_long_wavelengths": 2.64, "electronic_permittivity": 6.98, "refractive_index_at_589_nm": 2.97, "refractive_index_at_589_nm_by_polarisation": {"across c": 2.96, "along c": 2.99}, "birefringence_at_long_wavelengths": 0.041, "birefringence_at_589_nm": 0.03, "abbe_number": null, "onset_of_direct_absorption_at_1_per_μm_eV": 2.07, "onset_above_band_gap_eV": 0.06, "onset_of_direct_absorption_at_10_per_μm_eV": 2.82, "direct_absorption_at_589_nm_per_μm": 1.2, "efficiency_of_an_ideal_solar_cell_0.5_μm_thick_by_direct_absorption_percent": 20.1}, "structure": {"cell": {"a": 5.485, "c": 11.12}, "sites": [["Zn", "2a", 0, 0, 0], ["Zn", "2c", 0, 0.5, 0.25], ["Ge", "2b", 0, 0, 0.5], ["Se", "8g", 0.2257, 0.2586, 0.631]], "relaxed_in": "r²SCAN", "starting_structure": "a calculated one from the Alexandria database"}, "ground_state": {"method": "r²SCAN", "program": "dft", "energy_above_hull_meV_per_atom": 16, "magnetic_order": "none"}, "notes_on_the_results": {"notes": ["Every transition is moved up by 0.52 eV, which makes the least direct gap 2.02 eV, as in HSE06. That is also its band gap.", "The transition across r²SCAN's least direct gap, at Γ, is allowed: its Kane energy 2|p|²/m is 4.56 eV, as a mean over polarisations (6.8 across c and 0.00 along c). That is summed over the 2 transitions within about 0.03 eV of the lowest.", "Some polarisation reaches 1 per μm at 2.05 eV, and at 2.21 eV all of them do, a spread of 0.16 eV. By axis, it is first reached at 2.05 eV across c and 2.21 eV along c.", "Up to 9 eV, the mean ε₂, smoothed by 0.1 eV, has a peak of 12 at 5.8 eV.", "Light of 589 nm lies above the direct gap, so the index there is the real part of a complex one, which we haven't tested and which can change fast with the wavelength. The mean index rises by 0.2274 from 656 to 486 nm, for an Abbe number of 8.7, which doesn't count, since the crystal absorbs at or near those wavelengths.", "Sunlight (AM1.5G) offers 14.2 mA/cm² above the band gap of 2.02 eV, of which a film 500 nm thick on a mirror, with no reflection at its front, absorbs 12.8. With only the radiative loss of a perfect absorber with that gap, a film's efficiency would be 20.1%.", "Spin–orbit coupling, which is left out, narrows the least direct gap by 0.14 eV, and may move the onsets by as much.", "The remaining notes are on the crystal's structure and ground state.", "Another structure of this formula, one from the Materials Project in space group I-42m, lies 6 meV per atom below the crystal."]}, "run_times": {"this_property": ["HSE06 single point with band energies (7 atoms, 5×5×5 k-mesh, bands at 5 k-points): 47 s on 16 vCPUs (AMD EPYC).", "r²SCAN single point with independent-particle optics, 2 runs (7 atoms, 5×5×5 k-mesh): 14 s (1 k-point for the optics, 11 empty bands) and 2.1 min (32 empty bands, k·p interpolation between the k-points) on 4 vCPUs (AMD EPYC).", "Together these used 22 vCPU-minutes."]}}